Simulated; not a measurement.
{"formula": "PbBi2NiO6", "space_group": "R3", "property": "Bader charges", "method": {"name": "r²SCAN+U (U = 2.4 eV on Ni), with Bader's analysis of the density", "program": "our DFT code", "known_error": "In our tests on over 100 crystals, our DFT code's and VASP's mean charges of an element differed by 0.01 e in the median, and by about 0.3 e at most, in perchlorates, where our DFT code's match a calculation with all the electrons."}, "notes": ["A Bader charge is not an oxidation state: in a salt it's usually smaller, and in an alloy it also counts how the atoms share the space.", "Our own script averages the atoms' charges, and gives any maximum of the density on a bond between two like atoms of a non-metal or metalloid to those atoms.", "The values leave out spin–orbit coupling.", "The remaining notes are on the crystal's structure and ground state.", "In our tests on oxides of divalent Mn or Ni, the gap in r²SCAN with a U was mostly too narrow, by up to 1.8 eV.", "r²SCAN+U can choose the wrong magnetic order, or give one to a crystal that really has none."], "structure": {"cell": {"a": 5.798, "c": 14.349}, "sites": [["Pb", "3a", 0, 0, 0], ["Bi", "3a", 0, 0, 0.2188], ["Bi", "3a", 0, 0, 0.7218], ["Ni", "3a", 0, 0, 0.5041], ["O", "9b", 0.0263, 0.6031, 0.7751], ["O", "9b", 0.0388, 0.4319, 0.2713]], "relaxed_in": "r²SCAN+U (U = 2.4 eV on Ni)", "starting_structure": "a calculated one from the Alexandria database"}, "values": {"mean_charges_e": {"Pb": 2.06, "Bi": 1.92, "Ni": 1.36, "O": -1.21}, "mean_basin_volumes_Å3": {"Pb": 14.1, "Bi": 18.7, "Ni": 9.4, "O": 13.0}}, "ground_state": {"method": "r²SCAN+U", "program": "our DFT code", "energy_above_hull_meV_per_atom": 51, "magnetic_order": "antiferromagnetic"}, "run_times": {"this_property": ["Our DFT code, r²SCAN+U single point with Bader charges (20 atoms, 162 k-points, spin-polarised): 3.0 min on 16 vCPUs (Intel Xeon)."]}}